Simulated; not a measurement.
{"formula": "Fr2Rh3S4", "space_group": "Fmmm", "property": "relaxed structure and formation energy", "method": {"name": "r²SCAN+rVV10", "program": "dft", "known_error": "On compounds with a large volume per atom in our tests, it missed measured formation enthalpies by 0.06 eV per atom and volumes by 1.7% on average."}, "notes": ["A learned potential took the relaxation's first steps, and DFT finished it. No distortion of lower symmetry was looked for, except any that an order of spins or orbitals brings, so the crystal may be unstable against one.", "The values with spin–orbit coupling rest on a further run, with no atom moved and the spins started along c. All the others leave it out.", "The hull is built from a list of measured and predicted phases of these elements, in the same method. Most of those were relaxed by a learned potential and then loosely by DFT, which in a few left the potential's cell as it was.", "A label such as Rh1 counts that element's sites, in the structure's order.", "The formation energy is relative to bcc Fr (a calculated form, as the solid has never been made), fcc Rh and orthorhombic S₈.", "Our list of phases has no other structure of this formula, so none was compared.", "Nearly all the compounds of Fr from which the hull is built are copies of like elements' compounds, so a missing competing phase is likelier than usual.", "Francium has no stable isotope, so this crystal is radioactive.", "The magnetic orders were compared without spin–orbit coupling, which is strong on Rh, and can change which is lowest.", "r²SCAN+rVV10 can choose the wrong magnetic order, or give one to a crystal that really has none."], "caution": "Some of these results are doubtful; see the notes after them.", "values": {"formation_energy_eV_per_atom": -0.82, "energy_above_hull_meV_per_atom": 0, "band_gap_eV": 0.26, "gap_is_direct": false, "least_direct_gap_eV": 1.02, "density_g_per_cm3": 6.24, "volume_Å3_per_atom": 26.1, "magnetic_order": "ferromagnetic", "kind_of_order_is_decided_in_this_method": false, "net_moment_μB_per_formula_unit": 3.0, "formation_energy_with_spin_orbit_eV_per_atom": -0.822, "band_gap_with_spin_orbit_eV": 0.25, "dimensions_of_bonding": 3, "is_polar": false, "nearest_neighbours_Å": {"Rh–S": 2.33, "Fr–S": 3.56}, "neighbours": {"Fr": "8 S (2 at 3.56, 4 at 3.61 and 2 at 3.88 Å) and 6 Rh (4 at 3.87 and 2 at 3.89 Å)", "Rh1": "4 S at 2.33 Å and 4 Rh at 3.00 Å [RhS₄ square, angles 84 to 96°]", "Rh2": "4 S at 2.33 Å and 4 Rh (2 at 3.00 and 2 at 3.03 Å) [RhS₄ square, angles 83 to 97°]", "S": "3 Rh at 2.33 Å and 4 Fr (1 at 3.56, 2 at 3.61 and 1 at 3.88 Å)"}, "shortest_distances_of_other_pairs_Å": {"Fr–Fr": 3.99}, "lowest_mixture_of_other_formulas": [{"formula": "Rh17S15", "space_group": "Pm-3m", "share_of_atoms": 0.464, "formation_energy_eV_per_atom": -0.563, "structure_is_from": "the Materials Project"}, {"formula": "Fr2S", "space_group": "Pnma", "share_of_atoms": 0.333, "formation_energy_eV_per_atom": -1.187, "structure_is_by_analogy": true}, {"formula": "Rh3S4", "space_group": "C2/m", "share_of_atoms": 0.203, "formation_energy_eV_per_atom": -0.633, "structure_is_from": "the Materials Project"}], "energy_above_that_mixture_meV_per_atom": -35}, "structure": {"cell": {"a": 6.066, "b": 10.371, "c": 14.937}, "sites": [["Fr", "8i", 0, 0, 0.3366], ["Rh", "4a", 0, 0, 0], ["Rh", "8e", 0.25, 0.25, 0], ["S", "16m", 0, 0.1673, 0.104]], "relaxed_in": "r²SCAN+rVV10", "before_relaxation": {"source": "a guess, made by putting other elements into another crystal's structure, with its cell estimated from like compounds, by learned potentials and a fit to DFT's volumes", "space_group": "Fmmm", "cell": {"a": 6.013, "b": 10.085, "c": 15.36}, "sites": [["Fr", "8i", 0, 0, 0.3354], ["Rh", "4a", 0, 0, 0], ["Rh", "8e", 0.25, 0.25, 0], ["S", "16m", 0, 0.1687, 0.1061]]}}, "notes_on_the_results": {"notes": ["Another state ties with parallel spins, which are shown by convention.", "Through its 4 S, each Rh shares edges with 4 Rh. That count leaves out Fr.", "The relaxed crystal is itself among the listed phases, one built by analogy with a form of Cs₂Rh₃S₄.", "The magnetic order is undecided, since the lowest states are too close to rank with confidence.", "The band gap runs from the top of the valence bands at the zone-boundary point k = (0, 0, 1) in the majority spin to the bottom of the conduction bands at a point near k = (0.38, 1, 0) in the other. The least direct gap within one spin lies at the zone-boundary point k = (0, 1, 1). Here k is in the reciprocal axes of the conventional cell.", "Calculated moments can open a gap as narrow as this crystal's in one that is really a metal, as r²SCAN's do in TaSe₂, though a real gap may also be wider."]}, "run_times": {"relaxation_and_ground_state": ["The learned potential PET-MAD, first guess at the structure, which DFT may not use (9 atoms): 18 s on 4 vCPUs (AMD EPYC).", "r²SCAN+rVV10 single point, 6 runs (9 atoms): from 7 s (63 k-points, light settings) to 26 s (48 k-points, spin-polarised) on 4 vCPUs (AMD EPYC), summing to 1.9 min.", "r²SCAN+rVV10 single point, 11 runs (spin-polarised): from 21 s to 59 s (both of those: 18 atoms, 32 k-points, light settings) on 16 vCPUs (Intel Xeon), summing to 6.3 min.", "r²SCAN+rVV10 relaxation (9 atoms, 84 k-points, spin-polarised, 6 steps): 1.7 min on 16 vCPUs (Intel Xeon).", "r²SCAN+rVV10 single point with band energies, 2 runs (9 atoms, 192 k-points, spin-polarised): 18 s (bands at 15 k-points) and 38 s (bands at 98 k-points) on 16 vCPUs.", "r²SCAN+rVV10 single point with band energies (9 atoms, 63 k-points, bands at 19 k-points, spin-polarised): 32 s on 4 vCPUs (AMD EPYC).", "r²SCAN+rVV10+SOC single point with band energies (9 atoms, 63 k-points, bands at 19 k-points): 2.0 min on 16 vCPUs (Intel Xeon).", "Together these used 3.1 vCPU-hours."]}}